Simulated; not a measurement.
{"formula": "W3Te2Se2S2", "space_group": "P3m1", "property": "spin–orbit splittings at the band edges", "method": {"name": "r²SCAN with spin–orbit coupling", "program": "dft", "known_error": "In our tests on 11 semiconductors with no atom heavier than tellurium, r²SCAN's split-off energies were typically 5% under the measured ones (in Carrier and Wei, arXiv:cond-mat/0403409), while its gaps are usually too narrow, and its spin splittings have had only one test against measurement (Sakano et al., arXiv:1205.3005)."}, "notes": ["The bands, and so the gap, were made self-consistent with spin–orbit coupling, with no atom moved."], "caution": "The crystal's structure or ground state is in some doubt; see the notes after the results.", "structure": {"cell": {"a": 3.323, "c": 20.616}, "sites": [["W", "1a", 0, 0, 0], ["W", "1a", 0, 0, 0.3669], ["W", "1b", "1/3", "2/3", 0.6743], ["Te", "1b", "1/3", "2/3", 0.0916], ["Te", "1b", "1/3", "2/3", 0.9083], ["Se", "1b", "1/3", "2/3", 0.2865], ["Se", "1b", "1/3", "2/3", 0.4472], ["S", "1a", 0, 0, 0.6009], ["S", "1a", 0, 0, 0.7478]], "relaxed_in": "r²SCAN+rVV10", "starting_structure": "a calculated one from the Alexandria database"}, "values": {"r²SCAN_gap_without_the_coupling_eV": 0.05, "r²SCAN_gap_with_the_coupling_eV": 0.0}, "ground_state": {"method": "r²SCAN+rVV10", "program": "dft", "energy_above_hull_meV_per_atom": 81, "magnetic_order": "none"}, "notes_on_the_results": {"notes": ["With the coupling any gap is under 0.05 eV in this functional, so there are no band edges to tell of.", "The remaining notes are on the crystal's structure and ground state.", "In r²SCAN+rVV10, a gap as narrow as this crystal's is often half the real one, or less.", "Spin–orbit coupling takes the ground state's density of states at the Fermi level from 0.00 to 0.04 per eV per atom."]}, "run_times": {"this_property": ["r²SCAN single point, 2 runs (9 atoms): 12 s (98 k-points) and 18 s (242 k-points) on 4 vCPUs (AMD EPYC).", "r²SCAN single point with band energies, 2 runs (9 atoms, 144 k-points): 23 s (bands at 51 k-points) and 36 s (bands at 106 k-points) on 4 vCPUs (AMD EPYC).", "r²SCAN+SOC single point with band energies (9 atoms, 144 k-points, with a search for the band edges over many further k-points): 47 s on 16 vCPUs (AMD EPYC).", "Together these used 18 vCPU-minutes."]}}